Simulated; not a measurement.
{"formula": "SrCa3Cu", "space_group": "Pm-3m", "property": "plasma frequency and Fermi velocity", "method": {"name": "r²SCAN", "program": "The DFT code and BoltzTraP2 26.3.1", "known_error": "In our tests on 28 metals, its plasma frequencies missed the measured ones by 13% in the median and were mostly too high, most of all in the magnets Fe and FeSn, at 1.7 and 2.6 times the measured."}, "notes": ["BoltzTraP2 interpolated the bands from 55 irreducible k-points. The sums over the Fermi surface are at 300 K, without spin–orbit coupling. The plasma frequency is Drude's, unscreened. All electrons are taken to have one mean free path λ, which isn't calculated. Correlations that make electrons heavier are left out.", "These are the figures of the magnetic order that is given, and can change much with that order.", "The remaining notes are on the crystal's structure and ground state.", "r²SCAN can give a metal moments that are too large, or that the real one lacks, and can choose the wrong order."], "structure": {"cell": {"a": 5.787}, "sites": [["Sr", "1a", 0, 0, 0], ["Ca", "3c", 0, 0.5, 0.5], ["Cu", "1b", 0.5, 0.5, 0.5]], "relaxed_in": "r²SCAN", "starting_structure": "a calculated one from the Alexandria database"}, "values": {"plasma_frequency_eV": 3.18, "rms_fermi_velocity_1e5_m_per_s": 5.29, "resistivity_times_mean_free_path_1e-16_ohm_m2": 27.8, "spin_polarisation_of_current_percent": 28}, "ground_state": {"method": "r²SCAN", "program": "dft", "energy_above_hull_meV_per_atom": 46, "magnetic_order": "ferrimagnetic"}, "notes_on_the_results": {"notes": ["The mean plasma frequency is 2.54 eV for the spin of the positive moments and 1.91 eV for the spin of the negative moments, which add in squares. In these sums the two spins have 0.25 and 0.29 states per eV and atom, with root-mean-square velocities of 6.18 and 4.36 × 10⁵ m/s. With one relaxation time, the current's spin polarisation is 28%, in favour of the spin of the positive moments."]}, "run_times": {"this_property": ["r²SCAN single point with band energies, 2 runs (5 atoms, 500 k-points, spin-polarised): 17 s (bands at 28 k-points) and 39 s (bands at 55 k-points) on 4 vCPUs.", "r²SCAN single point with band energies (5 atoms, 500 k-points, bands at 320 k-points, spin-polarised): 19 s on 16 vCPUs (AMD EPYC).", "BoltzTraP2, band interpolation and Boltzmann transport, 2 runs (5 atoms, 11 bands): 6 s (55 irreducible k-points) and 9 s (28 irreducible k-points) on 4 vCPUs (AMD EPYC).", "Together these used 9.8 vCPU-minutes."]}}